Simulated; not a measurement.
{"title": "On α-AlF₃(01-12) at its fivefold site, one Al atom takes 2 dmae in exchange for the surface's halide", "sort": "ligand exchange", "process": "A model of a step in thermal atomic layer etching. Materials and reagents are varied systematically, so this pair needn't be a known or workable etch.", "surface": "α-AlF₃(01-12) at its fivefold site. The reacting atom is one of the top Al atoms, chosen for its low coordination. It starts with 5 F as neighbours, of which no F is terminal.", "notation": "Each energy is that of its equation's right side less the left, so it's negative where energy is released. What isn't in square brackets is a gas. dmae is 2-dimethylaminoethoxide.", "series": [{"series": "On fluorides and fluorinated surfaces, a metal atom takes 2 dmae in exchange for the surface's halide", "what_changes": "the surface", "here": "α-AlF₃(01-12) at its fivefold site"}, {"series": "On surfaces of AlF₃, a metal atom takes 2 dmae in exchange for the surface's halide", "what_changes": "the face or the site", "here": "α-AlF₃(01-12) at its fivefold site"}, {"series": "On α-AlF₃(01-12) at its fivefold site, one Al atom takes 2 of an anionic ligand in exchange for the surface's halide", "what_changes": "the ligand", "here": "dmae"}, {"series": "On α-AlF₃(01-12) at its fivefold site, one Al atom takes one dmae after another", "what_changes": "their number", "here": 2}], "method": {"slab": "The slab was cut from the crystal, at r²SCAN+rVV10's lattice, as a stoichiometric and nonpolar one whose ending the learned potential PET-MAD chose. Both its sides were relaxed in r²SCAN+rVV10 before its lowest atoms were held. For this record DFT relaxed all but the 56 held atoms of the slab's 192 (Al₄₈F₁₄₄), in a periodic cell of 13.87 by 13.87 Å at 88° (1.92 nm²) that is 30 Å high.", "dft": "Plane-wave PAW DFT in our DFT code, with a cutoff of 570 eV (around which the plane waves fade out), the Γ point alone, Gaussian smearing of 0.02 eV and a dipole correction. Each gas is one molecule in a box, at the same cutoff. Structures were converged on r²SCAN+rVV10's own forces, to 0.03 eV/Å unless a doubt says otherwise, by our optimiser, in which a learned potential only chooses the next point. Each energy is then a single point with a search for lower electronic states, magnetic ones included. The values in HSE06-D3(BJ), rev-vdW-DF2, RPBE and ωB97M-V are such single points on r²SCAN+rVV10's structures, and not those methods' own minima or saddles. RPBE has no dispersion term, so can put a state that dispersion binds, as it does a large adsorbed molecule, far too high.", "search": "Each changed surface was searched with the potential PET-MAD-S 1.6, learned from r²SCAN without spin, with D3(BJ) added, in 144 to 576 relaxations from random starts, short hot dynamics, ligands placed anew and hops of anions. Only forms in which every ligand is whole and bonded to the reacting atom, and no other metal atom has moved by over 1.6 Å, were counted. Those counts include a deeper search, from new starts and with more moves of anions, for the surface with 2 dmae on its Al atom and 2 F fewer and the surface without its Al atom and 3 F. The vacancy was also searched without the limit on moves. More starts were then made from these states' forms and their relatives' (with other ligands, or more or fewer, on this slab or a like one), and most were first relaxed and ranked with a second learned potential. Such a start led DFT to the given form of [the surface with 1 dmae on its Al atom and 1 F fewer], [the surface with 2 dmae on its Al atom and 2 F fewer] and [the surface without its Al atom and 3 F, with its other metal atoms free to change sites]. This record's counts and times leave out that ranking, and the starts that weren't kept. Molecules' shapes and spins were searched with the learned potential OrbMol-v2. DFT relaxed the lowest one or few of each, and its own lowest is given. A lower form may exist.", "crystal": "The bulk crystal is AlF₃ in the space group R-3c, relaxed in r²SCAN+rVV10, with a 5×5×5 mesh of k-points."}, "known_errors": ["This sort missed our check against the temperatures at which chlorosilanes and TiCl₄ begin to etch fluoride powders, which tests only an order. Over 17 cases, the energy of an atom's whole removal from one flat face in r²SCAN+rVV10 put 28 of 38 like pairs (74%) in the measured order, where the mark was 75% and chance gives 50%. Those cases rest on seven slabs, and no other ligand or sort of surface was tested.", "A search with twice the effort and another seed led DFT to a form of one of the changed surfaces over 0.1 eV lower in 11 of 46 repeated cases (by up to 1.33 eV). Those repeats were made without any deeper search. On halides, slabs with 1.5 to 2.1 times the atoms changed 12 cases' energies by 0.076 eV on average (2.1% of their mean size), and by at most 0.22. VASP, on the same structures and where it found the same total moments, changed 26 cases' energies by 0.035 eV on average (1.3% of their mean size), and by at most 0.18. A finer k-mesh changed 24 cases' energies by 0.007 eV on average (0.2% of their mean size), and by at most 0.08.", "With two or more ligands on the atom, one search alone can miss a far lower form. ", "Molecules and crystals passed our check of the changes between like cases, against measured or tabulated enthalpies, which include the vibrations that these energies lack. r²SCAN+rVV10's mean errors, with their shares of the enthalpies' mean size, were 0.17 eV (5%) for 19 sublimations of halides, 0.10 eV (9%) for 13 gaseous dimers and adducts, 0.31 eV (33%) for 9 gas reactions that each exchange two to four F for Cl (half of it from InF₃ alone) and 0.33 eV (35%) for 4 reactions that form gaseous acetylacetonates. In the first two groups its values mostly lie above the enthalpies. On r²SCAN+rVV10's structures the four shares were 4, 8, 50 and 52% in HSE06-D3(BJ); 11, 10, 39 and 46% in rev-vdW-DF2; 43, 42, 41 and 53% in RPBE; 4, 5, 35 and 24% in ωB97M-V.", "Energies are electronic ones, extrapolated to no smearing, with no zero-point, thermal or entropy terms and no spin–orbit coupling. They hold for this slab and coverage, and the slab's size wasn't varied for this case.", "These are differences between minima. No barrier was calculated, nor any decomposition of the ligands, and each gas is the one written molecule, though some would condense or form larger ones."], "values": [{"quantity": "energy to take up the last ligand from its acid", "definition": "[the surface with 1 dmae on its Al atom and 1 F fewer] + Hdmae → [the surface with 2 dmae on its Al atom and 2 F fewer] + HF", "eV": {"r²SCAN+rVV10": -0.32, "HSE06-D3(BJ)": -0.18, "rev-vdW-DF2": -0.15, "RPBE": 1.26, "ωB97M-V": -0.39}, "agreement": "The 4 methods with dispersion agree on the sign, and span 0.24 eV, or 75% of r²SCAN+rVV10's value. RPBE, without dispersion, has the opposite sign to r²SCAN+rVV10."}, {"quantity": "energy for the atom to leave with its ligands", "definition": "[the surface with 2 dmae on its Al atom and 2 F fewer] → [the surface without its Al atom and 3 F] + AlF(dmae)₂", "eV": {"r²SCAN+rVV10": 6.2, "HSE06-D3(BJ)": 5.61, "rev-vdW-DF2": 5.16, "RPBE": 1.72, "ωB97M-V": 6.12}, "agreement": "The 4 methods with dispersion agree on the sign, and span 1.04 eV, or 17% of r²SCAN+rVV10's value. RPBE, without dispersion, has the same sign as r²SCAN+rVV10."}, {"quantity": "energy for the atom to leave as its plain halide", "definition": "[the starting surface] → [the surface without its Al atom and 3 F] + AlF₃", "eV": {"r²SCAN+rVV10": 5.7, "HSE06-D3(BJ)": 5.23, "rev-vdW-DF2": 4.76, "RPBE": 3.24, "ωB97M-V": 5.46}, "agreement": "The 4 methods with dispersion agree on the sign, and span 0.94 eV, or 16% of r²SCAN+rVV10's value. RPBE, without dispersion, has the same sign as r²SCAN+rVV10."}, {"quantity": "energy of the whole removal from this site", "definition": "[the starting surface] + 2 Hdmae → [the surface without its Al atom and 3 F] + AlF(dmae)₂ + 2 HF", "eV": {"r²SCAN+rVV10": 4.61, "HSE06-D3(BJ)": 4.24, "rev-vdW-DF2": 3.89, "RPBE": 3.08, "ωB97M-V": 4.37}, "agreement": "The 4 methods with dispersion agree on the sign, and span 0.72 eV, or 16% of r²SCAN+rVV10's value. RPBE, without dispersion, has the same sign as r²SCAN+rVV10."}, {"quantity": "energy of the vacancy's healing", "definition": "[the surface without its Al atom and 3 F] → [the surface without its Al atom and 3 F, with its other metal atoms free to change sites]", "eV": {"r²SCAN+rVV10": -0.71, "HSE06-D3(BJ)": -0.54, "rev-vdW-DF2": -0.72, "RPBE": -0.78, "ωB97M-V": -0.74}, "agreement": "The 4 methods with dispersion agree on the sign, and span 0.20 eV, or 28% of r²SCAN+rVV10's value. RPBE, without dispersion, has the same sign as r²SCAN+rVV10."}, {"quantity": "energy of the whole removal from the bulk crystal", "definition": "[one Al atom's share of the bulk crystal] + 2 Hdmae → AlF(dmae)₂ + 2 HF", "eV": {"r²SCAN+rVV10": 2.35, "HSE06-D3(BJ)": 2.14, "rev-vdW-DF2": 1.96, "RPBE": 1.66, "ωB97M-V": 2.16}, "agreement": "The 4 methods with dispersion agree on the sign, and span 0.39 eV, or 17% of r²SCAN+rVV10's value. RPBE, without dispersion, has the same sign as r²SCAN+rVV10."}], "notes": ["With 1 dmae, 1 of the surface's own F has gone to a new site, and that state's energy includes this, on which the methods can differ much.", "With 2 dmae, 1 of the surface's own F has gone to a new site, and that state's energy includes this, on which the methods can differ much.", "The energies of leaving and removal are to the vacancy at the atom's own site. Adding the energy of healing gives them once its neighbours have moved."], "states": {"about": "All of these are r²SCAN+rVV10's, unless a key names another method. An atom's number is its place in the cell, and a bonded neighbour is any atom within about 1.3 times the sum of the covalent radii. A slab's gap and edges are those of the whole thin slab at its k-points, surface states and underside included, so they aren't the material's own. Where a molecule has no bound empty level, its LUMO is a state of its box. The dipole is the whole cell's, and is positive where its positive end is on top. Numbers differ from state to state. Positions are those of the reacting atom, its ligands and their bonded neighbours, or of the atoms around a vacancy, with the vacuum along +z.", "each": [{"state": "the starting surface", "formula": "Al₄₈F₁₄₄", "bonded_neighbours_Å": {"Al16": "F102 1.73, F103 1.75, F101 1.76, F100 1.76, F104 1.76"}, "bonds_that_tie_it_to_the_surface_Å": {"Al16": [1.73, 1.75, 1.76, 1.76, 1.76]}, "bader_charges_e": {"Al16": 2.66}, "gap_eV": {"r²SCAN+rVV10": 6.76, "HSE06-D3(BJ)": 8.2}, "band_edges_from_the_vacuum_eV": {"r²SCAN+rVV10": {"highest_filled": -10.18, "lowest_empty": -3.42}, "HSE06-D3(BJ)": {"highest_filled": -11.37, "lowest_empty": -3.17}}, "dipole_e_Å": 0.0, "positions_Å": "Al16 10.92 3.88 14.53; F100 12.66 4.09 14.42; F101 10.80 5.52 15.13; F102 10.51 4.20 12.88; F103 9.29 3.56 15.10; F104 11.20 2.14 14.41"}, {"state": "the surface with 1 dmae on its Al atom and 1 F fewer", "formula": "Al₄₈C₄H₁₀NOF₁₄₃", "other_starts_relaxed_by_dft_lie_higher_by_eV": [0.28, 0.3, 0.34, 0.41], "bonded_neighbours_Å": {"Al16": "F101 1.72, F103 1.75, F102 1.78, F100 1.78, O192 1.80"}, "bonds_that_tie_it_to_the_surface_Å": {"Al16": [1.72, 1.75, 1.78, 1.78]}, "ligands'_bonds_to_metal_atoms_Å": ["dmae: O192–Al15 1.88, O192–Al16 1.80, N195–Al15 2.09"], "rise_from_its_starting_place_Å": -0.07, "bader_charges_e": {"Al16": 2.64, "O192": -1.42, "N195": -1.19, "sum over the ligands": -0.76}, "gap_eV": {"r²SCAN+rVV10": 6.29, "HSE06-D3(BJ)": 7.55}, "dipole_e_Å": 1.17}, {"state": "the surface with 2 dmae on its Al atom and 2 F fewer", "formula": "Al₄₈C₈H₂₀N₂O₂F₁₄₂", "other_starts_relaxed_by_dft_lie_higher_by_eV": [0.18, 0.32, 0.62, 0.69, 0.75], "bonded_neighbours_Å": {"Al16": "F101 1.75, F100 1.79, F102 1.82, O191 1.86, O207 1.88, C208 2.55"}, "bonds_that_tie_it_to_the_surface_Å": {"Al16": [1.75, 1.79, 1.82]}, "ligands'_bonds_to_metal_atoms_Å": ["dmae: O191–Al15 1.93, O191–Al16 1.86, N194–Al31 2.12", "dmae: O207–Al16 1.88, O207–Al18 1.93, N210–Al18 2.05"], "rise_from_its_starting_place_Å": 0.15, "bader_charges_e": {"Al16": 2.63, "O191": -1.41, "N194": -1.16, "O207": -1.39, "N210": -1.19, "sum over the ligands": -1.56}, "gap_eV": {"r²SCAN+rVV10": 6.44, "HSE06-D3(BJ)": 7.67}, "band_edges_from_the_vacuum_eV": {"r²SCAN+rVV10": {"highest_filled": -7.95, "lowest_empty": -1.51}, "HSE06-D3(BJ)": {"highest_filled": -8.89, "lowest_empty": -1.22}}, "dipole_e_Å": 2.1, "positions_Å": "Al15 11.19 7.39 14.81; Al16 10.86 3.98 14.68; Al18 10.85 0.35 15.00; Al31 7.68 7.31 14.83; F100 12.60 4.20 14.35; F101 10.49 4.12 12.98; F102 9.14 3.60 15.12; O191 10.73 5.65 15.49; C192 10.39 5.80 16.91; C193 8.92 5.89 17.28; N194 8.06 7.06 16.90; C195 6.76 6.83 17.61; C196 8.61 8.30 17.53; H197 10.94 6.65 17.29; H198 10.76 4.93 17.45; H199 8.94 5.87 18.38; H200 8.38 5.00 16.98; H201 6.08 7.66 17.41; H202 6.31 5.90 17.27; H203 6.95 6.77 18.68; H204 7.88 9.10 17.47; H205 8.82 8.09 18.58; H206 9.53 8.61 17.04; O207 11.16 2.23 15.29; C208 11.41 2.52 16.70; C209 11.77 1.26 17.44; N210 10.83 0.18 17.04; C211 9.49 0.40 17.63; C212 11.38 -1.10 17.57; H213 12.24 3.23 16.79; H214 10.49 2.94 17.11; H215 12.79 0.94 17.20; H216 11.71 1.44 18.52; H217 9.06 1.33 17.29; H218 8.84 -0.43 17.34; H219 9.57 0.41 18.72; H220 12.34 -1.33 17.11; H221 11.52 -0.99 18.65; H222 10.66 -1.90 17.39"}, {"state": "Hdmae", "formula": "C₄H₁₁NO", "bonded_neighbours_Å": {"H1": "O2 0.97"}, "bader_charges_e": {"H1": 0.57, "O2": -1.14, "N5": -1.05}}, {"state": "HF", "formula": "HF", "bonded_neighbours_Å": {"H1": "F2 0.92"}, "bader_charges_e": {"H1": 0.72, "F2": -0.72}}, {"state": "the surface without its Al atom and 3 F", "formula": "Al₄₇F₁₄₁", "other_starts_relaxed_by_dft_lie_higher_by_eV": [0.11, 0.18, 0.31], "bonded_neighbours_Å": {"F100": "Al14 1.70", "F101": "Al17 1.64", "Al35": "F176 1.64, F146 1.74, F91 1.78, F103 1.85, F141 1.87", "Al15": "F174 1.64, F98 1.77, F97 1.80, F99 1.82, F137 1.84", "Al17": "F101 1.64, F60 1.76, F114 1.81, F64 1.83, F102 1.83", "Al44": "F179 1.64, F171 1.72, F166 1.77, F167 1.85, F172 1.88", "F99": "Al43 1.78, Al15 1.82", "Al43": "F170 1.73, F168 1.75, F172 1.76, F169 1.77, F99 1.78"}, "gap_eV": {"r²SCAN+rVV10": 6.02, "HSE06-D3(BJ)": 7.42}, "dipole_e_Å": 0.46, "positions_Å": "Al15 11.12 7.30 14.75; Al17 10.87 0.34 14.80; Al35 7.53 3.87 14.70; Al43 14.56 7.33 14.50; Al44 14.53 3.80 14.86; F99 12.89 7.02 15.03; F100 10.51 4.28 12.85; F101 11.01 1.89 15.33"}, {"state": "AlF(dmae)₂", "formula": "AlC₈H₂₀N₂O₂F", "bonded_neighbours_Å": {"Al1": "F2 1.70, O19 1.76, O3 1.76, N6 2.09, N22 2.09"}, "bader_charges_e": {"Al1": 2.57, "F2": -0.9, "O3": -1.38, "N6": -1.16, "O19": -1.38, "N22": -1.16}, "homo_lumo_gap_eV": {"r²SCAN+rVV10": 5.45, "HSE06-D3(BJ)": 5.98}, "positions_Å": "Al1 8.66 9.01 9.97; F2 10.30 9.07 9.57; O3 8.09 7.49 10.65; C4 8.35 7.24 12.00; C5 9.34 8.27 12.53; N6 8.98 9.58 11.95; C7 7.75 10.10 12.57; C8 10.07 10.56 12.12; H9 8.77 6.23 12.14; H10 7.42 7.27 12.59; H11 10.34 8.03 12.16; H12 9.37 8.31 13.63; H13 6.93 9.41 12.40; H14 7.50 11.05 12.09; H15 7.89 10.24 13.65; H16 10.25 10.76 13.18; H17 10.97 10.17 11.65; H18 9.78 11.49 11.62; O19 7.75 10.49 9.66; C20 7.34 10.74 8.35; C21 8.04 9.76 7.40; N22 8.06 8.44 8.06; C23 6.71 7.84 8.08; C24 9.00 7.52 7.40; H25 7.59 11.77 8.04; H26 6.25 10.65 8.26; H27 9.08 10.06 7.27; H28 7.55 9.71 6.42; H29 6.03 8.49 8.62; H30 6.77 6.89 8.61; H31 6.34 7.69 7.06; H32 8.68 7.32 6.37; H33 9.99 7.97 7.40; H34 9.03 6.59 7.96"}, {"state": "AlF₃", "formula": "AlF₃", "bonded_neighbours_Å": {"Al1": "F4 1.63, F3 1.63, F2 1.63"}, "bader_charges_e": {"Al1": 2.6, "F4": -0.87}}, {"state": "the surface without its Al atom and 3 F, with its other metal atoms free to change sites", "formula": "Al₄₇F₁₄₁", "other_starts_relaxed_by_dft_lie_higher_by_eV": [0.34, 0.46, 0.76, 0.89], "bonded_neighbours_Å": {"Al44": "F101 1.77, F100 1.78, F99 1.81, F91 1.90, F102 1.93, F142 1.97", "F102": "Al17 1.89, Al44 1.93", "F99": "Al44 1.81, Al15 1.90", "F100": "Al44 1.78, Al14 1.80", "F101": "Al44 1.77, Al35 1.84", "Al35": "F177 1.63, F175 1.81, F104 1.82, F178 1.83, F101 1.84", "Al16": "F136 1.76, F149 1.78, F105 1.80, F178 1.82, F104 1.82, F103 1.83", "Al33": "F171 1.63, F148 1.77, F147 1.80, F172 1.81, F166 1.89"}, "gap_eV": {"r²SCAN+rVV10": 6.68, "HSE06-D3(BJ)": 8.1}, "dipole_e_Å": 0.27}]}, "run_times": ["r²SCAN+rVV10 relaxation in our DFT code, with the learned potential PET-MAD choosing the steps, 21 runs (188 to 222 atoms): 57 to 470 s each on 16 vCPUs (AMD EPYC, AMD EPYC 9755, Intel Xeon, Intel Xeon 6975P-C).", "r²SCAN+rVV10 single point in our DFT code, with a search for lower electronic states, 21 runs (188 to 222 atoms): 75 to 392 s each on 16 vCPUs (AMD EPYC, AMD EPYC 9755, Intel Xeon, Intel Xeon 6975P-C).", "search for low forms with the learned potential PET-MAD and D3(BJ), 5 runs (188 to 222 atoms): 4,120 to 7,490 s each on 16 vCPUs (AMD EPYC, Intel Xeon).", "search for low forms with the learned potential PET-MAD and D3(BJ), 3 runs (188 to 192 atoms): 2,976 to 3,801 s each on 32 vCPUs (AMD EPYC).", "rev-vdW-DF2 single point in our DFT code, with a search for lower electronic states, 5 runs (188 to 222 atoms): 57 to 235 s each on 16 vCPUs (AMD EPYC, AMD EPYC 9755).", "RPBE single point in our DFT code, with a search for lower electronic states, 5 runs (188 to 222 atoms): 40 to 166 s each on 16 vCPUs (AMD EPYC, AMD EPYC 9755).", "HSE06-D3(BJ) single point in our DFT code, with a search for lower electronic states, 2 runs (188 to 192 atoms): 16 to 24 s each on one H200.", "ωB97M-V single point in our DFT code, with a search for lower electronic states, 2 runs (188 to 192 atoms): 45 to 52 s each on one H200.", "HSE06-D3(BJ) single point in our DFT code, with a search for lower electronic states, 3 runs (188 to 222 atoms): 22 to 29 s each on one H100.", "ωB97M-V single point in our DFT code, with a search for lower electronic states, 3 runs (188 to 222 atoms): 46 to 64 s each on one H100.", "search for a molecule's low forms with the learned potential OrbMol-v2, 4 runs (2 to 34 atoms): 16 to 95 s each on 8 vCPUs (AMD EPYC, Intel Xeon).", "r²SCAN+rVV10 relaxation of a molecule in our DFT code, with the learned potential OrbMol-v2 choosing the steps, 4 runs (2 to 34 atoms): 12 to 84 s each on 16 vCPUs (AMD EPYC).", "r²SCAN+rVV10 single point of a molecule in our DFT code, with a search for lower electronic states, 3 runs (2 to 17 atoms): 29 to 51 s each on 8 vCPUs (AMD EPYC).", "rev-vdW-DF2 single point of a molecule in our DFT code, with a search for lower electronic states, 3 runs (2 to 17 atoms): 18 to 31 s each on 8 vCPUs (AMD EPYC).", "RPBE single point of a molecule in our DFT code, with a search for lower electronic states, 3 runs (2 to 17 atoms): 9 to 18 s each on 8 vCPUs (AMD EPYC).", "HSE06-D3(BJ) single point of a molecule in our DFT code, with a search for lower electronic states (17 atoms): 17 s on one H200.", "ωB97M-V single point of a molecule in our DFT code, with a search for lower electronic states (17 atoms): 19 s on one H200.", "HSE06-D3(BJ) single point of a molecule in our DFT code, with a search for lower electronic states, 2 runs (2 to 4 atoms): 19 to 20 s each on 8 vCPUs (AMD EPYC).", "ωB97M-V single point of a molecule in our DFT code, with a search for lower electronic states, 2 runs (2 to 4 atoms): 63 to 66 s each on 8 vCPUs (AMD EPYC).", "r²SCAN+rVV10 single point of a molecule in our DFT code, with a search for lower electronic states (34 atoms): 84 s on 16 vCPUs (AMD EPYC).", "rev-vdW-DF2 single point of a molecule in our DFT code, with a search for lower electronic states (34 atoms): 72 s on 16 vCPUs (AMD EPYC).", "RPBE single point of a molecule in our DFT code, with a search for lower electronic states (34 atoms): 18 s on 16 vCPUs (AMD EPYC).", "HSE06-D3(BJ) single point of a molecule in our DFT code, with a search for lower electronic states (34 atoms): 14 s on one H100.", "ωB97M-V single point of a molecule in our DFT code, with a search for lower electronic states (34 atoms): 21 s on one H100.", "r²SCAN+rVV10 single point of the bulk crystal in our DFT code, with a search for lower electronic states (8 atoms): 4 s on 16 vCPUs (AMD EPYC).", "rev-vdW-DF2 single point of the bulk crystal in our DFT code, with a search for lower electronic states (8 atoms): 4 s on 16 vCPUs (AMD EPYC).", "RPBE single point of the bulk crystal in our DFT code, with a search for lower electronic states (8 atoms): 3 s on 16 vCPUs (AMD EPYC).", "HSE06-D3(BJ) single point of the bulk crystal in our DFT code, with a search for lower electronic states (8 atoms): 42 s on 16 vCPUs (AMD EPYC).", "ωB97M-V single point of the bulk crystal in our DFT code, with a search for lower electronic states (8 atoms): 23 s on one H200."]}